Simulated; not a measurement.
{"formula": "K3ScNp2O9", "space_group": "P-3m1", "property": "effective masses", "method": {"name": "r²SCAN without spin–orbit coupling or phonons, as the bare bands' conductivity masses, averaged over each edge's carriers at 300 K", "program": "The DFT code and BoltzTraP2 26.3.1"}, "notes": ["A carrier's mass is the harmonic mean over directions.", "The distance to the next band is the least at one k-point, among the states within 0.1 eV of the edge.", "The moments are held in their order, which a real crystal may have lost at 300 K. Another order, even of nearly the same energy, can halve or double a heavy mass.", "Values are capped at 50 mₑ. A heavier mass is only rough, and the interpolation's noise can make it far too light.", "In reality an actinide's 5f bands are much changed by spin–orbit coupling and by correlation, which are left out, so the figures for any edge that is made of them are only a rough guide.", "The remaining notes are on the crystal's structure and ground state.", "A partly filled 5f shell has several states in r²SCAN, and a calculation can end in one that is up to 0.1 eV per atom above the lowest, with another gap and another ranking of the magnetic orders.", "The ground state's moments on neptunium are the spins alone, without the orbital moments that spin–orbit coupling brings. The real moments on neptunium, and their order, may be quite different, or they may vanish.", "r²SCAN puts the filled 5f levels of neptunium too high and the empty ones too low, so the real gap may be much wider than r²SCAN's, as it was by 1.5 to 2 eV in our tests of three dioxides.", "With spin–orbit coupling a gap in r²SCAN is usually too narrow, so it needn't be nearer the real one than the gap without.", "r²SCAN can choose the wrong magnetic order, or give one to a crystal that really has none."], "caution": "Some of these results are doubtful; see the notes after them.", "values": {"electron_mass_mₑ": 4.7, "electron_masses_by_direction_mₑ": {"in the ab plane": 3.6, "along c": 12}, "electron_density_of_states_mass_mₑ": 7.0, "effective_density_of_conduction_states_at_300_K_per_cm3": 4.6e+20, "conduction_bottom_at": "Γ", "distance_to_the_next_conduction_band_of_its_spin_eV": 0.0, "hole_mass_mₑ": "over 50", "hole_masses_by_direction_mₑ": {"in the ab plane": "over 50", "along c": "over 50"}, "hole_density_of_states_mass_mₑ": 44, "effective_density_of_valence_states_at_300_K_per_cm3": 7.4e+21, "valence_top_at": "K", "distance_to_the_next_valence_band_of_its_spin_eV": 0.34}, "structure": {"cell": {"a": 5.895, "c": 7.234}, "sites": [["K", "1a", 0, 0, 0], ["K", "2d", "1/3", "2/3", 0.3388], ["Sc", "1b", 0, 0, 0.5], ["Np", "2d", "1/3", "2/3", 0.825], ["O", "3e", 0.5, 0, 0], ["O", "6i", 0.1698, 0.8302, 0.6693]], "relaxed_in": "r²SCAN", "starting_structure": "a calculated one from the Alexandria database"}, "ground_state": {"method": "r²SCAN", "program": "dft", "energy_above_hull_meV_per_atom": 12, "magnetic_order": "antiferromagnetic"}, "notes_on_the_results": {"notes": ["Two bands of one spin meet at the conduction bottom, to within 5 meV.", "The valence band comes within 0.02 eV of its top at Γ too.", "Holes, whose edge lies at K: 3500 mₑ in the ab plane and 610 along c, with a harmonic mean of 1400. Their band comes within 0.02 eV of that edge at Γ, where the gap counts as direct. Their density-of-states mass, with all bands and valleys, is 44.3 mₑ. At the edge's own wavevector, the next band of its spin lies 0.34 eV lower. Among the states within 0.1 eV of the edge, that vertical distance is no smaller.", "HSE06 puts a band edge in another valley, so the masses may differ from these.", "The gap of these bands, 1.99 eV, is well under HSE06's, 3.49, so their edges may be other states than the real ones, or have other shapes."], "on_the_method": {"known_error": "We have no test on magnets or on bands as narrow as its electrons' and holes', whose masses depend strongly on the functional, and whose real carriers often hop as small polarons."}}, "run_times": {"this_property": ["r²SCAN single point with band energies, 5 runs (15 atoms, 240 k-points, spin-polarised): from 29 s (bands at 12 k-points) to 86 s (bands at 320 k-points) on 16 vCPUs (Intel Xeon), summing to 4.9 min.", "BoltzTraP2, band interpolation and Boltzmann transport (15 atoms, 16 bands, 217 irreducible k-points): 6 s on 4 vCPUs (AMD EPYC).", "Together these used 78 vCPU-minutes."]}}